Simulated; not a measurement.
{"formula": "Fe4Ni5Zn", "space_group": "Pmmm", "property": "plasma frequency and Fermi velocity", "method": {"name": "r²SCAN", "program": "The DFT code and BoltzTraP2 26.3.1", "known_error": "In our tests on 28 metals, its plasma frequencies missed the measured ones by 13% in the median and were mostly too high, most of all in the magnets Fe and FeSn, at 1.7 and 2.6 times the measured."}, "notes": ["BoltzTraP2 interpolated the bands from 798 irreducible k-points. The sums over the Fermi surface are at 300 K, without spin–orbit coupling. The plasma frequency is Drude's, unscreened. All electrons are taken to have one mean free path λ, which isn't calculated. Correlations that make electrons heavier are left out.", "These are the figures of the magnetic order that is given, and can change much with that order.", "The remaining notes are on the crystal's structure and ground state.", "r²SCAN puts the magnetic metals Cr, Fe and Co too low in energy beside many of their compounds, so one that has been made can seem unstable, most of all where that element is among its competing phases.", "r²SCAN can give a metal moments that are too large, or that the real one lacks, and can choose the wrong order."], "caution": "The crystal's structure or ground state is in some doubt; see the notes after the results.", "values": {"plasma_frequency_eV": 6.22, "rms_fermi_velocity_1e5_m_per_s": 5.72, "resistivity_times_mean_free_path_1e-16_ohm_m2": 8.76, "lowest_plasma_frequency_eV": 5.27, "highest_plasma_frequency_eV": 6.9, "resistivity_times_mean_free_path_along_best_axis_1e-16_ohm_m2": 6.3, "resistivity_times_mean_free_path_along_worst_axis_1e-16_ohm_m2": 16.5, "spin_polarisation_of_current_percent": 51}, "structure": {"cell": {"a": 2.535, "b": 3.495, "c": 12.736}, "sites": [["Fe", "2q", 0, 0, 0.0967], ["Fe", "2q", 0, 0, 0.2957], ["Ni", "1f", 0.5, 0.5, 0], ["Ni", "2t", 0.5, 0.5, 0.1976], ["Ni", "2t", 0.5, 0.5, 0.3973], ["Zn", "1c", 0, 0, 0.5]], "relaxed_in": "r²SCAN", "starting_structure": "a calculated one from the Alexandria database"}, "ground_state": {"method": "r²SCAN", "program": "dft", "energy_above_hull_meV_per_atom": 20, "magnetic_order": "ferromagnetic", "kind_of_order_is_decided_in_this_method": false}, "notes_on_the_results": {"notes": ["The plasma frequency is 6.90 eV along a, 6.38 along b and 5.27 along c, with a root mean square of 6.22.", "The resistivity times λ is 6.30 × 10⁻¹⁶ Ω m² along a, 8.11 along b and 16.5 along c, with a harmonic mean of 8.76.", "The mean plasma frequency is 5.41 eV for the majority spin and 3.07 eV for the minority spin, which add in squares. In these sums the two spins have 0.13 and 0.38 states per eV and atom, with root-mean-square velocities of 9.78 and 3.28 × 10⁵ m/s. With one relaxation time, the current's spin polarisation is 51%, in favour of the majority spin.", "The remaining notes are on the crystal's structure and ground state.", "The magnetic order is undecided, since the lowest states are too close to rank with confidence."]}, "run_times": {"this_property": ["r²SCAN single point with band energies, 7 runs (10 atoms, 728 k-points, spin-polarised): from 23 s (bands at 128 k-points) to 44 s (bands at 320 k-points) on 16 vCPUs (AMD EPYC), summing to 3.7 min.", "BoltzTraP2, band interpolation and Boltzmann transport, 3 runs (10 atoms, 23 bands): from 43 s (336 irreducible k-points) to 65 s (128 irreducible k-points) on 4 vCPUs (AMD EPYC), summing to 2.5 min.", "Together these used 69 vCPU-minutes."]}}